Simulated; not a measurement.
{"formula": "Rb4MnF6", "space_group": "R-3c", "property": "relaxed structure and formation energy", "method": {"name": "r²SCAN+U (U = 1.7 eV on Mn)", "program": "dft", "known_error": "On oxides and halides with a U in our tests, it missed measured formation enthalpies by 0.03 eV per atom and volumes by 1% on average. Its competing phases and elements may have used any of our builds. Put on one zero, their energies agreed within 0.13 meV per atom in nine of ten, but about one magnetic run in fifty ended in another state."}, "notes": ["A learned potential took the relaxation's first steps, and DFT finished it. No distortion of lower symmetry was looked for, except any that an order of spins or orbitals brings, so the crystal may be unstable against one.", "The hull is built from a list of measured and predicted phases of these elements, in the same method. Most of those were relaxed by a learned potential and then loosely by DFT, which in a few left the potential's cell as it was.", "The energies of the metals with a U, and of O₂, F₂ and Cl₂, each have a shift that is fitted to measured formation enthalpies.", "In our tests on fluorides of Cr and Co, the method favoured the metal's higher valence by about 0.2 eV per metal atom, which bears on the energy above the hull.", "A label such as Rb1 counts that element's sites, in the structure's order.", "The formation energy is relative to bcc Rb, Mn's fitted energy and F₂'s fitted energy.", "Our list of phases has no other structure of this formula, so none was compared.", "In our tests on five chlorides and bromides, the gap in r²SCAN with a U was up to 1.5 eV too narrow. We have tested no fluoride, whose gap may be several eV too narrow.", "r²SCAN+U can choose the wrong magnetic order, or give one to a crystal that really has none."], "caution": "Some of these results are doubtful; see the notes after them.", "structure": {"cell": {"a": 10.542, "c": 13.329}, "sites": [["Rb", "6a", 0, 0, 0.25], ["Rb", "18e", 0.3645, 0, 0.25], ["Mn", "6b", 0, 0, 0], ["F", "36f", 0.0214, 0.1752, 0.4067]], "relaxed_in": "r²SCAN+U (U = 1.7 eV on Mn)", "before_relaxation": {"source": "a calculated one from the Alexandria database", "space_group": "R-3c", "cell": {"a": 10.78, "c": 13.479}, "sites": [["Rb", "6a", 0, 0, 0.25], ["Rb", "18e", 0.3643, 0, 0.25], ["Mn", "6b", 0, 0, 0], ["F", "36f", 0.0229, 0.1747, 0.4064]]}}, "values": {"formation_energy_eV_per_atom": -2.944, "energy_above_hull_meV_per_atom": 16, "band_gap_eV": 3.64, "gap_is_direct": false, "least_direct_gap_eV": 3.68, "density_g_per_cm3": 3.97, "volume_Å3_per_atom": 19.44, "magnetic_order": "ferromagnetic", "kind_of_order_is_decided_in_this_method": false, "net_moment_μB_per_formula_unit": 5.0, "dimensions_of_bonding": 3, "is_polar": false, "nearest_neighbours_Å": {"Mn–F": 2.14, "Rb–F": 2.72}, "neighbours": {"Rb1": "6 F at 2.72 Å", "Rb2": "8 F at 2.86 to 2.97 Å", "Mn": "6 F at 2.14 Å [MnF₆ octahedron]", "F": "1 Mn at 2.14 Å and 5 Rb at 2.72 to 2.97 Å"}, "shortest_distances_of_other_pairs_Å": {"Rb–Mn": 3.33, "Rb–Rb": 3.84}, "lowest_mixture_of_other_formulas": [{"formula": "Rb2MnF4", "space_group": "I4/mmm", "share_of_atoms": 0.636, "formation_energy_eV_per_atom": -3.006, "structure_is_from": "the Materials Project"}, {"formula": "RbF", "space_group": "Fm-3m", "share_of_atoms": 0.364, "formation_energy_eV_per_atom": -2.881, "structure_is_from": "the Materials Project"}], "energy_above_that_mixture_meV_per_atom": 16}, "notes_on_the_results": {"notes": ["The lowest orders that were compared lie within 1 meV per magnetic atom of each other, so in this method the crystal would order only below about 10 K, if at all, unless other pairs of spins couple more strongly.", "The relaxed crystal is itself among the listed phases, one from Alexandria.", "The magnetic order is undecided, since the lowest states are too close to rank with confidence.", "The gap depends on the order: in r²SCAN+U and on the same k-points, another state, with opposed spins and no net moment, has a gap that is 0.10 eV wider.", "Occupations of the d shells' natural orbitals, out of 1 for each spin, with U = 1.7 eV on Mn: Mn, majority 1.00 × 5 and minority 0.07 × 2, 0.03 × 3.", "The band gap is indirect, from the zone-boundary point k = (0, 0.5, 1) to Γ. Both edges of the gap belong to the majority spin. The least direct gap within one spin lies at Γ. Here k is in the reciprocal axes of the conventional cell."]}, "run_times": {"relaxation_and_ground_state": ["The learned potential PET-OMat, first guess at the structure, which DFT may not use (22 atoms): 9 s on 4 vCPUs (AMD EPYC).", "r²SCAN+U single point, 4 runs (22 atoms, spin-polarised): from 15 s (3×3×3 k-mesh, light settings) to 21 s (3×3×3 k-mesh) on 4 vCPUs (Intel Xeon), summing to 67 s.", "r²SCAN+U single point, 5 runs (spin-polarised): from 7 s to 20 s (both of those: 22 atoms, 108 k-points) on 16 vCPUs, summing to 66 s.", "r²SCAN+U relaxation (22 atoms, 3×3×3 k-mesh, spin-polarised, 5 steps): 16 s on 16 vCPUs (Intel Xeon).", "r²SCAN+U single point with band energies, 2 runs (22 atoms, 108 k-points, spin-polarised): 12 s (bands at 8 k-points) and 13 s (bands at 23 k-points) on 16 vCPUs.", "Together these used 34 vCPU-minutes."]}}